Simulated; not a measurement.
{"formula": "SrRh6Sn3Sb", "space_group": "P-6m2", "property": "Mössbauer parameters", "of": {"nucleus": "121Sb"}, "method": {"name": "r²SCAN", "program": "dft", "known_error": "In our tests its isomer shifts missed 16 measured ones by 0.5 mm/s on average, and its quadrupole couplings missed 83 measured ones of various elements, three of them Sb's, by 10% in the median."}, "notes": ["The parameters are for atoms at rest. Velocities are for the γ ray of 37.13 keV. The coupling is eQVzz, for the ground level's tabulated quadrupole moment Q of −543 mb (Stone, IAEA, INDC(NDS)-0833, 2021).", "The isomer shift is against InSb, from the density at the nucleus by a straight line that is fitted to the measured shifts of 16 sites. In our tests that line put InSb itself at +0.47 mm/s, and not at zero. How well it ranks similar crystals hasn't been tested.", "Spin–orbit coupling is left out, which can move the gradients at and beside Sn and Sb. In our tests it moved some heavy elements' by next to nothing, and Bi's in Bi₂Se₃ by over half."], "caution": "Some of these results are doubtful; see the notes after them.", "values": {"sites": {"Sb": {"isomer_shift_mm_per_s": 3.13, "quadrupole_coupling_mm_per_s": -0.84, "Vzz_1e21_V_per_m2": 1.92, "asymmetry": 0, "Vzz_axis": "along c"}}}, "structure": {"cell": {"a": 7.587, "c": 4.074}, "sites": [["Sr", "1a", 0, 0, 0], ["Rh", "3j", 0.532, 0.468, 0], ["Rh", "3k", 0.2051, 0.7949, 0.5], ["Sn", "3k", 0.8037, 0.1963, 0.5], ["Sb", "1c", "1/3", "2/3", 0]], "relaxed_in": "r²SCAN", "starting_structure": "a calculated one, made by putting other elements into a structure from the Materials Project or the Crystallography Open Database and relaxing it with the learned potential PET-OMat"}, "ground_state": {"method": "r²SCAN", "program": "dft", "energy_above_hull_meV_per_atom": 0, "magnetic_order": "none"}, "notes_on_the_results": {"notes": ["At Sb, a coarser mesh of k-points changes the quadrupole coupling by 0.06 mm/s.", "By Löwdin's projections, Sb's valence shell holds 1.45 s and 3.17 p electrons, of which the p orbital along the axis of Vzz holds 1.03 electrons, and the two across it 1.07 each on average. These counts move charge from anions to cations, so they compare only between sites with like neighbours, and to about 0.03 electron. In our tests an imbalance of under 0.2 electron followed the gradient poorly. In a few test crystals an s electron was worth about −19 mm/s of shift, and a p electron +1."]}, "run_times": {"this_property": ["r²SCAN single point with electric field gradients (11 atoms, 1,296 k-points): 18 s on 16 vCPUs (AMD EPYC).", "r²SCAN single point with electric field gradients (11 atoms, 588 k-points): 37 s on 4 vCPUs (AMD EPYC).", "r²SCAN single point (11 atoms, 588 k-points): 48 s on 4 vCPUs (AMD EPYC).", "Together these used 10 vCPU-minutes."]}}